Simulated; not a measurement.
{"formula": "Cu5O4(AsO4)2", "space_group": "P-1", "property": "magnetic ordering temperature, exchange couplings and magnons", "method": {"name": "r²SCAN fit to collinear orders' energies, with a classical Monte Carlo", "program": "The DFT code and UppASD 6.0.2", "known_error": "Our tests had too few crystals with such spins to give its error."}, "notes": ["The couplings are from the energies of collinear orders, with the relaxed crystal held. 14 runs were made, in cells of up to 38 atoms. The k-meshes have 40 to 50 points.", "They are fitted to E = −Σ J e·e over pairs of unit vectors, so a positive J favours parallel spins. There are 7 couplings, out to 8.6 Å, which take in those of longer bonds. They have as many terms as there are energies, so nothing tests the fit.", "The magnons are from linear spin-wave theory without anisotropy.", "This fit gave KCuF₃ five times its measured temperature, so with spins on Cu its temperatures may be far too high.", "The Curie–Weiss temperature is much rougher than an ordering temperature, and can have the wrong sign where couplings compete.", "A coupling's neighbours are the number of such pairs that an atom of its first site has, on average.", "With the same couplings, quantum spins S would have mean-field and Curie–Weiss temperatures (S + 1)/S times as large as these classical ones.", "An element's sites are numbered as they come in the structure.", "The remaining notes are on the crystal's structure and ground state.", "r²SCAN can choose the wrong magnetic order, or give one to a crystal that really has none."], "caution": "The crystal's structure or ground state is in some doubt; see the notes after the results.", "structure": {"cell": {"a": 5.965, "b": 6.039, "c": 7.059, "alpha": 110.98, "beta": 97.99, "gamma": 106.15}, "sites": [["Cu", "1a", 0, 0, 0], ["Cu", "2i", 0.3251, -0.0029, 0.3428], ["Cu", "2i", 0.3323, 0.4985, 0.3182], ["As", "2i", 0.183, 0.4642, 0.8119], ["O", "2i", 0.0036, 0.6178, 0.7468], ["O", "2i", 0.0103, 0.1645, 0.783], ["O", "2i", 0.3119, 0.1708, 0.1771], ["O", "2i", 0.3332, 0.3959, 0.6197], ["O", "2i", 0.347, 0.64, 0.0573], ["O", "2i", 0.3551, 0.8187, 0.5007]], "relaxed_in": "r²SCAN", "starting_structure": "a calculated one from the Alexandria database"}, "values": {"neel_temperature_K": 10, "mean_field_temperature_K": 15, "curie_weiss_temperature_K": -6.4, "model_keeps_the_order": true, "magnon_bandwidth_meV": 9.8, "fastest_magnon_speed_km_per_s": 5.6, "slowest_magnon_speed_km_per_s": 2.0, "mean_spins_with_what_they_induce_μB": {"Cu1": 1.0}, "chief_couplings": [{"pair": "Cu1–Cu1", "distance_Å": 5.96, "neighbours": 2, "spins": "opposed", "J_meV": 0.03}, {"pair": "Cu1–Cu1", "distance_Å": 6.04, "neighbours": 2, "spins": "opposed", "J_meV": -0.74}, {"pair": "Cu1–Cu1", "distance_Å": 7.06, "neighbours": 2, "spins": "opposed", "J_meV": 0.01}, {"pair": "Cu1–Cu1", "distance_Å": 7.21, "neighbours": 2, "spins": "parallel", "J_meV": 0.54}, {"pair": "Cu1–Cu1", "distance_Å": 7.47, "neighbours": 2, "spins": "parallel", "J_meV": 0.01}, {"pair": "Cu1–Cu1", "distance_Å": 7.72, "neighbours": 2, "spins": "opposed", "J_meV": -0.67}, {"pair": "Cu1–Cu1", "distance_Å": 8.59, "neighbours": 2, "spins": "parallel", "J_meV": -0.01}]}, "ground_state": {"method": "r²SCAN", "program": "dft", "energy_above_hull_meV_per_atom": 68, "magnetic_order": "antiferromagnetic"}, "notes_on_the_results": {"notes": ["All of one atom's couplings add up to: Cu1 +3.82 meV. In such a sum each counts as positive where it favours this order. In the model, parallel spins lie 2.7 meV per spin above this order, with the structure held.", "In the model this order is stable against every small turn, so no spiral, canting or other order lies lower.", "The remaining notes are on the crystal's structure and ground state.", "Without a U, the gap in r²SCAN of a compound with moments on an open d shell can be several times too narrow."]}, "run_times": {"this_property": ["r²SCAN single point, 14 runs (38 atoms, spin-polarised): from 28 s (48 k-points) to 56 s (50 k-points) on 16 vCPUs (AMD EPYC), summing to 8.5 min.", "UppASD, classical Heisenberg Monte Carlo temperature scan with the model's ground state and spin waves (2 spins and 14 couplings per cell, supercells of some thousands of spins): 27 s on 16 vCPUs (AMD EPYC).", "Together these used 2.4 vCPU-hours."]}}